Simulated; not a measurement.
{"material": "amorphous Zr₁O₁.₄₅N₀.₃₆ on Si", "family": "amorphous insulators on silicon, germanium and other cubic channels", "design": {"channel": "Si", "host": "Zr", "guest": null, "share": 0.4, "nitrogen": 0.2}, "what": "one periodic stack of amorphous Zr₁O₁.₄₅N₀.₃₆ and Si(001), with two interfaces", "formula": "Zr41N18O71Si88", "method": "A stack is periodic, with two abrupt interfaces on Si(001), and has no native oxide, interlayer, hydrogen or fixed charge. The insulator has just enough extra anions to take the electrons of the faces' cut bonds. The insulator was melted and quenched between the faces by the learned potential PET-MAD, with every mass set to 25 u, under restraints that keep the channel whole, its back bonds free of anions, the anions apart and the film unpolarised. Then r²SCAN relaxed it for up to about eight steps at one k-point, with the channel's inner planes held, and lined up the two sides by the potentials at their atoms. The insulator's edges are medians over 6 cells of the glass alone, which PET-MAD quenched and r²SCAN relaxed. They are from PBE0 with 1/ε∞ of exact exchange, in one snapshot of PET-MAD's zero-point and 300 K vibrations. The channel's edges are HSE06's at r²SCAN's lattice, with the valence edge raised as spin–orbit coupling raises r²SCAN's. The code is our DFT code, but for the channel's lattice and spin–orbit shift and the glass's ε∞, which are VASP's.", "check_against_measurements": {"summary": "This method failed its check, against internal photoemission from one group on 12 channels and photoemission from seven groups on silicon. Between channels, a change in the insulator's conduction edge over the channel's valence edge was 0.68 eV off (root mean square), where 0.5 was allowed and predicting no change gives 0.70. A change of insulator was 0.69 eV off for electrons, against 0.64, and 0.87 for holes, against 0.92. Without silica, both were about twice as far off as predicting no change. Against internal photoemission, the conduction edges of insulators other than silica lay 0.5 eV too low on silicon, on average, and 0.5 eV too high on germanium. Barriers for holes were 0.7 eV too high on average, and Al₂O₃'s and HfO₂'s on silicon 0.9 to 2.3 eV too high. Nine of the alloy channels weren't compared, SiGe among them. The channel's gap, which the barrier for electrons subtracts, is unchecked, as are the density, the permittivity and the bonds.", "properties": {}}, "caveats": ["The potential feels no long-range field, and it sets where the ions near the interface end up, and so the interface's dipole. Melting eight pairs again in r²SCAN moved their mean barriers by up to 0.7 eV, and the standard errors leave that out.", "A stack has a gap if r²SCAN gives it over 0.3 eV at its one k-point. The others are averaged in, and the mean is unsound if they are the majority.", "By our own rule, a cell is partly crystallised if its cations' strongest Bragg peak is over half a perfect crystal's. Glassy ones have 0.15 to 0.4 of it, and some lie between.", "The hybrid's gaps of these glasses can miss those of real films by about 2 eV either way. Silica's is 9.9 eV against a measured 8.9 (Afanas'ev and Stesmans, 2000)."], "why_null": "On silicon, melts by this potential put the conduction edges of Al₂O₃, AlN and ZrO₂ 0.9 to 1.7 eV below those from internal photoemission, so such melts' barriers are left null where the cations are mostly Al or mostly Zr.", "against_photoemission": "This very pair wasn't compared. In the check's ZrO₂ on Si, the insulator's conduction edge over the channel's valence edge is 0.57 eV below the median of 3 series of measurements (whose values span 1.0 eV), and the barrier for holes is 0.30 eV above the median of 3 series of measurements (whose values span 0.6 eV). Nitrogen moves the valence edge, and this design may miss by another amount.", "this_stack": {"electron_barrier_ev": null, "hole_barrier_ev": null, "r2scan_gap_at_one_k_point_ev": 0.616}, "mean_of_all_stacks": {"electron_barrier_ev": null, "hole_barrier_ev": null, "percent_with_a_gap": 100.0}, "partly_crystallised": false, "strongest_bragg_peak_of_the_cations": 0.431, "mean_atom_of_the_channel_faces": {"bonds_to_insulator_anions": 2.0, "bonds_to_insulator_cations": 0.062, "bonds_along_the_face": 0.0, "share_with_under_four_bonds": 0.0}, "largest_force_left_ev_angstrom": 0.446, "quench_ps": 13.8, "structure_from_learned_potential": {"lattice_angstrom": [[10.88, 0.0, 0.0], [0.0, 10.88, 0.0], [0.0, 0.0, 30.108]], "sites_fractional": [["Si", 0.9808, 0.9845, 0.4467], ["Si", 0.2821, 0.3056, 0.46], ["Si", 0.9426, 0.4657, 0.4601], ["Si", 0.2518, 0.7402, 0.4465], ["Si", 0.5468, 0.0427, 0.4603], ["Si", 0.7459, 0.2541, 0.4469], ["Si", 0.4867, 0.5038, 0.4434], ["Si", 0.7755, 0.7816, 0.4571], ["Si", 0.1163, 0.379, 0.4133], ["Si", 0.3815, 0.1378, 0.4165], ["Si", 0.128, 0.8762, 0.4057], ["Si", 0.3668, 0.6236, 0.3972], ["Si", 0.6218, 0.3789, 0.4029], ["Si", 0.872, 0.1261, 0.4032], ["Si", 0.6281, 0.8863, 0.4105], ["Si", 0.8655, 0.6229, 0.4115], ["Si", 0.0045, 0.2523, 0.3626], ["Si", 0.257, 0.0084, 0.3652], ["Si", 0.9983, 0.7459, 0.3635], ["Si", 0.2378, 0.4925, 0.3603], ["Si", 0.4968, 0.2478, 0.3621], ["Si", 0.7485, 0.9995, 0.3602], ["Si", 0.5042, 0.7563, 0.3618], ["Si", 0.7498, 0.5042, 0.3611], ["Si", 0.125, 0.125, 0.3162], ["Si", 0.375, 0.375, 0.3162], ["Si", 0.125, 0.625, 0.3162], ["Si", 0.375, 0.875, 0.3162], ["Si", 0.625, 0.125, 0.3162], ["Si", 0.875, 0.375, 0.3162], ["Si", 0.625, 0.625, 0.3162], ["Si", 0.875, 0.875, 0.3162], ["Si", 0.0, 0.0, 0.271], ["Si", 0.25, 0.25, 0.271], ["Si", 0.0, 0.5, 0.271], ["Si", 0.25, 0.75, 0.271], ["Si", 0.5, 0.0, 0.271], ["Si", 0.75, 0.25, 0.271], ["Si", 0.5, 0.5, 0.271], ["Si", 0.75, 0.75, 0.271], ["Si", 0.125, 0.375, 0.2258], ["Si", 0.375, 0.125, 0.2258], ["Si", 0.125, 0.875, 0.2258], ["Si", 0.375, 0.625, 0.2258], ["Si", 0.625, 0.375, 0.2258], ["Si", 0.875, 0.125, 0.2258], ["Si", 0.625, 0.875, 0.2258], ["Si", 0.875, 0.625, 0.2258], ["Si", 0.0, 0.25, 0.1807], ["Si", 0.25, 0.0, 0.1807], ["Si", 0.0, 0.75, 0.1807], ["Si", 0.25, 0.5, 0.1807], ["Si", 0.5, 0.25, 0.1807], ["Si", 0.75, 0.0, 0.1807], ["Si", 0.5, 0.75, 0.1807], ["Si", 0.75, 0.5, 0.1807], ["Si", 0.125, 0.125, 0.1355], ["Si", 0.375, 0.375, 0.1355], ["Si", 0.125, 0.625, 0.1355], ["Si", 0.375, 0.875, 0.1355], ["Si", 0.625, 0.125, 0.1355], ["Si", 0.875, 0.375, 0.1355], ["Si", 0.625, 0.625, 0.1355], ["Si", 0.875, 0.875, 0.1355], ["Si", 0.0057, 0.9934, 0.0923], ["Si", 0.2546, 0.2493, 0.0884], ["Si", 0.007, 0.4977, 0.0886], ["Si", 0.2539, 0.7476, 0.0884], ["Si", 0.5002, 0.0015, 0.0872], ["Si", 0.7508, 0.2487, 0.0911], ["Si", 0.5025, 0.5012, 0.0905], ["Si", 0.7519, 0.7497, 0.0892], ["Si", 0.1331, 0.3746, 0.0413], ["Si", 0.3872, 0.1365, 0.0394], ["Si", 0.1356, 0.8807, 0.044], ["Si", 0.3817, 0.6241, 0.0427], ["Si", 0.636, 0.3817, 0.0467], ["Si", 0.8795, 0.1192, 0.0504], ["Si", 0.6234, 0.8715, 0.042], ["Si", 0.8882, 0.6291, 0.0444], ["Si", 0.0133, 0.2247, 0.0038], ["Si", 0.2317, 0.0331, 0.9985], ["Si", 0.9928, 0.7752, 0.9995], ["Si", 0.2851, 0.4785, 0.9962], ["Si", 0.5077, 0.2859, 0.9951], ["Si", 0.7747, 0.9817, 0.0036], ["Si", 0.5285, 0.72, 0.9944], ["Si", 0.7475, 0.5203, 0.0008], ["N", 0.4577, 0.3229, 0.8252], ["O", 0.578, 0.7193, 0.7226], ["O", 0.1198, 0.1288, 0.986], ["Zr", 0.9693, 0.259, 0.6399], ["Zr", 0.9847, 0.1532, 0.8373], ["Zr", 0.1862, 0.3184, 0.7242], ["Zr", 0.6007, 0.7567, 0.8826], ["O", 0.3642, 0.8091, 0.4719], ["O", 0.496, 0.5427, 0.7729], ["O", 0.7092, 0.9511, 0.6014], ["Zr", 0.112, 0.8797, 0.8129], ["Zr", 0.1081, 0.4852, 0.8168], ["N", 0.8456, 0.2044, 0.6952], ["Zr", 0.7201, 0.8418, 0.6998], ["N", 0.0734, 0.0963, 0.6669], ["O", 0.9446, 0.8342, 0.8543], ["O", 0.6178, 0.0052, 0.6867], ["Zr", 0.7607, 0.51, 0.6464], ["Zr", 0.481, 0.3421, 0.7575], ["N", 0.1698, 0.5835, 0.5784], ["N", 0.675, 0.3633, 0.7652], ["O", 0.3867, 0.1146, 0.8601], ["N", 0.2181, 0.2926, 0.5127], ["N", 0.8245, 0.3385, 0.8765], ["N", 0.5398, 0.121, 0.7744], ["Zr", 0.3033, 0.4653, 0.5385], ["O", 0.9294, 0.7983, 0.5763], ["O", 0.4547, 0.693, 0.8422], ["O", 0.3069, 0.882, 0.7948], ["O", 0.3939, 0.3811, 0.9788], ["O", 0.7211, 0.7613, 0.5087], ["O", 0.8198, 0.7406, 0.7476], ["Zr", 0.8956, 0.3483, 0.7503], ["N", 0.8345, 0.3495, 0.4812], ["Zr", 0.0641, 0.6896, 0.5355], ["Zr", 0.0845, 0.1825, 0.5334], ["N", 0.7245, 0.6913, 0.8264], ["O", 0.9621, 0.9934, 0.7968], ["O", 0.5627, 0.1619, 0.6044], ["O", 0.0837, 0.6743, 0.7923], ["N", 0.6232, 0.4972, 0.8611], ["O", 0.8936, 0.8734, 0.4676], ["Zr", 0.2109, 0.8037, 0.7006], ["Zr", 0.702, 0.5721, 0.7762], ["O", 0.7658, 0.7287, 0.9156], ["Zr", 0.7031, 0.155, 0.7441], ["N", 0.1598, 0.0532, 0.8426], ["O", 0.133, 0.0698, 0.5815], ["O", 0.3191, 0.6673, 0.6502], ["Zr", 0.439, 0.5022, 0.8423], ["Zr", 0.442, 0.5912, 0.6954], ["Zr", 0.2948, 0.9633, 0.8861], ["O", 0.2248, 0.5529, 0.9544], ["O", 0.7556, 0.5657, 0.5782], ["O", 0.3217, 0.1933, 0.7522], ["O", 0.6347, 0.6164, 0.9968], ["O", 0.3821, 0.3918, 0.5906], ["N", 0.3728, 0.4166, 0.6982], ["O", 0.7109, 0.9192, 0.8661], ["O", 0.1392, 0.347, 0.6556], ["Zr", 0.7415, 0.7598, 0.5805], ["Zr", 0.446, 0.7708, 0.7834], ["O", 0.986, 0.3045, 0.5698], ["O", 0.5693, 0.2328, 0.6953], ["Zr", 0.9749, 0.0534, 0.7268], ["O", 0.6519, 0.1588, 0.8712], ["O", 0.7462, 0.0227, 0.9522], ["O", 0.7942, 0.4872, 0.9514], ["Zr", 0.1443, 0.646, 0.9054], ["O", 0.3301, 0.9485, 0.6932], ["Zr", 0.24, 0.0465, 0.6369], ["O", 0.5046, 0.7381, 0.9419], ["Zr", 0.4657, 0.3287, 0.6447], ["Zr", 0.9819, 0.949, 0.6185], ["Zr", 0.5507, 0.0373, 0.8395], ["O", 0.1847, 0.8229, 0.5486], ["O", 0.9045, 0.0779, 0.8909], ["O", 0.154, 0.8677, 0.6377], ["O", 0.5486, 0.7874, 0.5737], ["O", 0.0761, 0.6689, 0.6842], ["O", 0.0279, 0.7498, 0.947], ["Zr", 0.6693, 0.318, 0.8359], ["Zr", 0.7181, 0.1289, 0.6384], ["O", 0.5884, 0.8878, 0.7936], ["O", 0.8856, 0.5012, 0.7956], ["O", 0.9195, 0.257, 0.9642], ["O", 0.7837, 0.979, 0.7476], ["O", 0.276, 0.9804, 0.9506], ["O", 0.4721, 0.9053, 0.8786], ["Zr", 0.9782, 0.6281, 0.7404], ["O", 0.564, 0.604, 0.4726], ["N", 0.3853, 0.4215, 0.4753], ["O", 0.3896, 0.6409, 0.5408], ["O", 0.3259, 0.6938, 0.7356], ["O", 0.6498, 0.1547, 0.471], ["O", 0.7418, 0.7121, 0.6479], ["O", 0.3696, 0.94, 0.5998], ["O", 0.608, 0.25, 0.9575], ["Zr", 0.7767, 0.2108, 0.9252], ["O", 0.1639, 0.6587, 0.4795], ["O", 0.0306, 0.0652, 0.4883], ["O", 0.0878, 0.8855, 0.7393], ["N", 0.0605, 0.4569, 0.7394], ["O", 0.8266, 0.2047, 0.7959], ["O", 0.0085, 0.5562, 0.8756], ["O", 0.3553, 0.176, 0.6616], ["Zr", 0.5356, 0.9863, 0.5748], ["O", 0.8867, 0.1097, 0.6066], ["Zr", 0.8615, 0.8881, 0.9115], ["Zr", 0.8552, 0.4231, 0.5466], ["Zr", 0.5137, 0.7575, 0.5049], ["O", 0.7694, 0.3255, 0.6214], ["O", 0.8202, 0.5154, 0.7115], ["Zr", 0.812, 0.5253, 0.8865], ["Zr", 0.7957, 0.8582, 0.8076], ["O", 0.1069, 0.3031, 0.8432], ["O", 0.8853, 0.881, 0.9867], ["O", 0.5734, 0.4933, 0.6552], ["O", 0.2488, 0.5416, 0.8586], ["O", 0.1952, 0.8053, 0.8737], ["N", 0.0502, 0.2114, 0.756], ["O", 0.8829, 0.9192, 0.6722], ["Zr", 0.3095, 0.7551, 0.5867], ["Zr", 0.1256, 0.5301, 0.6413], ["N", 0.9618, 0.5346, 0.5119], ["Zr", 0.2716, 0.2158, 0.8206], ["Zr", 0.4461, 0.0819, 0.7149], ["O", 0.9511, 0.4822, 0.6311], ["N", 0.527, 0.97, 0.5097], ["O", 0.2571, 0.3967, 0.7851]]}, "structure_after_r2scan": {"lattice_angstrom": [[10.88, 0.0, 0.0], [0.0, 10.88, 0.0], [0.0, 0.0, 30.108]], "sites_fractional": [["Si", 0.9785, 0.9856, 0.4464], ["Si", 0.2807, 0.3031, 0.4601], ["Si", 0.9426, 0.4648, 0.4583], ["Si", 0.248, 0.7441, 0.4456], ["Si", 0.5469, 0.0437, 0.4605], ["Si", 0.7443, 0.2534, 0.4458], ["Si", 0.4835, 0.5028, 0.4432], ["Si", 0.7742, 0.7818, 0.4559], ["Si", 0.1159, 0.3773, 0.4138], ["Si", 0.3815, 0.1378, 0.417], ["Si", 0.1258, 0.8794, 0.4052], ["Si", 0.3645, 0.6242, 0.3977], ["Si", 0.6196, 0.3792, 0.403], ["Si", 0.8711, 0.1265, 0.4029], ["Si", 0.6263, 0.8864, 0.4103], ["Si", 0.865, 0.6228, 0.4112], ["Si", 0.0042, 0.2517, 0.3622], ["Si", 0.2575, 0.0087, 0.3647], ["Si", 0.9981, 0.7463, 0.3631], ["Si", 0.2371, 0.4922, 0.3602], ["Si", 0.4963, 0.2477, 0.3619], ["Si", 0.7485, 0.9989, 0.3599], ["Si", 0.5027, 0.7554, 0.3616], ["Si", 0.7488, 0.5034, 0.3608], ["Si", 0.125, 0.125, 0.3162], ["Si", 0.375, 0.375, 0.3162], ["Si", 0.125, 0.625, 0.3162], ["Si", 0.375, 0.875, 0.3162], ["Si", 0.625, 0.125, 0.3162], ["Si", 0.875, 0.375, 0.3162], ["Si", 0.625, 0.625, 0.3162], ["Si", 0.875, 0.875, 0.3162], ["Si", 0.0, 0.0, 0.271], ["Si", 0.25, 0.25, 0.271], ["Si", 0.0, 0.5, 0.271], ["Si", 0.25, 0.75, 0.271], ["Si", 0.5, 0.0, 0.271], ["Si", 0.75, 0.25, 0.271], ["Si", 0.5, 0.5, 0.271], ["Si", 0.75, 0.75, 0.271], ["Si", 0.125, 0.375, 0.2258], ["Si", 0.375, 0.125, 0.2258], ["Si", 0.125, 0.875, 0.2258], ["Si", 0.375, 0.625, 0.2258], ["Si", 0.625, 0.375, 0.2258], ["Si", 0.875, 0.125, 0.2258], ["Si", 0.625, 0.875, 0.2258], ["Si", 0.875, 0.625, 0.2258], ["Si", 0.0, 0.25, 0.1807], ["Si", 0.25, 0.0, 0.1807], ["Si", 0.0, 0.75, 0.1807], ["Si", 0.25, 0.5, 0.1807], ["Si", 0.5, 0.25, 0.1807], ["Si", 0.75, 0.0, 0.1807], ["Si", 0.5, 0.75, 0.1807], ["Si", 0.75, 0.5, 0.1807], ["Si", 0.125, 0.125, 0.1355], ["Si", 0.375, 0.375, 0.1355], ["Si", 0.125, 0.625, 0.1355], ["Si", 0.375, 0.875, 0.1355], ["Si", 0.625, 0.125, 0.1355], ["Si", 0.875, 0.375, 0.1355], ["Si", 0.625, 0.625, 0.1355], ["Si", 0.875, 0.875, 0.1355], ["Si", 0.0048, 0.9929, 0.0916], ["Si", 0.2536, 0.2474, 0.0878], ["Si", 0.0085, 0.4953, 0.0891], ["Si", 0.2532, 0.7467, 0.0884], ["Si", 0.4987, 0.0007, 0.0871], ["Si", 0.7517, 0.2461, 0.0915], ["Si", 0.5021, 0.4999, 0.0916], ["Si", 0.7498, 0.7504, 0.0903], ["Si", 0.1282, 0.3684, 0.04], ["Si", 0.383, 0.1312, 0.0381], ["Si", 0.1331, 0.8767, 0.0429], ["Si", 0.3792, 0.6186, 0.0435], ["Si", 0.6303, 0.3751, 0.0485], ["Si", 0.8749, 0.1154, 0.0491], ["Si", 0.6183, 0.8662, 0.0421], ["Si", 0.8843, 0.6272, 0.0475], ["Si", 0.0099, 0.2157, 0.0016], ["Si", 0.2296, 0.0256, 0.9964], ["Si", 0.9835, 0.771, 0.0017], ["Si", 0.2843, 0.4725, 0.9976], ["Si", 0.5043, 0.2815, 0.9957], ["Si", 0.7677, 0.9747, 0.0036], ["Si", 0.5262, 0.7099, 0.9956], ["Si", 0.7447, 0.5143, 0.0067], ["N", 0.4359, 0.3374, 0.8286], ["O", 0.5963, 0.7018, 0.7149], ["O", 0.1189, 0.1226, 0.9841], ["Zr", 0.966, 0.265, 0.6393], ["Zr", 0.9713, 0.1401, 0.8354], ["Zr", 0.1773, 0.285, 0.7121], ["Zr", 0.5896, 0.7278, 0.883], ["O", 0.3576, 0.8139, 0.4728], ["O", 0.4876, 0.5431, 0.7606], ["O", 0.7051, 0.9419, 0.602], ["Zr", 0.0937, 0.8622, 0.8128], ["Zr", 0.1013, 0.4657, 0.8227], ["N", 0.8337, 0.1848, 0.6982], ["Zr", 0.7243, 0.8354, 0.6966], ["N", 0.0856, 0.1257, 0.6767], ["O", 0.9281, 0.8124, 0.8524], ["O", 0.6146, 0.0024, 0.6878], ["Zr", 0.7543, 0.5057, 0.6438], ["Zr", 0.4613, 0.3528, 0.7591], ["N", 0.1754, 0.5795, 0.5773], ["N", 0.6601, 0.3676, 0.7701], ["O", 0.3751, 0.0986, 0.8562], ["N", 0.2178, 0.2886, 0.5134], ["N", 0.8133, 0.328, 0.8769], ["N", 0.5304, 0.102, 0.7774], ["Zr", 0.3068, 0.4587, 0.5391], ["O", 0.9201, 0.7935, 0.5733], ["O", 0.4422, 0.6459, 0.8462], ["O", 0.2911, 0.8579, 0.8044], ["O", 0.395, 0.3799, 0.9756], ["O", 0.7174, 0.7604, 0.5073], ["O", 0.8321, 0.7267, 0.7439], ["Zr", 0.8959, 0.3265, 0.7462], ["N", 0.8347, 0.3506, 0.4786], ["Zr", 0.0645, 0.6839, 0.5353], ["Zr", 0.0819, 0.1811, 0.5337], ["N", 0.7078, 0.6602, 0.8194], ["O", 0.9473, 0.9783, 0.7967], ["O", 0.5614, 0.1561, 0.6085], ["O", 0.0876, 0.6524, 0.7869], ["N", 0.6104, 0.4845, 0.88], ["O", 0.8902, 0.8753, 0.4673], ["Zr", 0.2051, 0.798, 0.6996], ["Zr", 0.6808, 0.5667, 0.7621], ["O", 0.7562, 0.7096, 0.9146], ["Zr", 0.6914, 0.1411, 0.7471], ["N", 0.146, 0.0387, 0.8403], ["O", 0.1156, 0.0663, 0.5848], ["O", 0.321, 0.6801, 0.6487], ["Zr", 0.4251, 0.474, 0.8723], ["Zr", 0.4365, 0.5877, 0.6925], ["Zr", 0.2835, 0.9467, 0.8829], ["O", 0.2256, 0.5482, 0.9557], ["O", 0.7385, 0.5577, 0.5754], ["O", 0.3168, 0.1874, 0.7522], ["O", 0.6348, 0.6085, 0.9946], ["O", 0.4002, 0.3851, 0.5878], ["N", 0.3557, 0.4142, 0.6954], ["O", 0.6984, 0.8952, 0.8653], ["O", 0.1488, 0.3331, 0.636], ["Zr", 0.7318, 0.7517, 0.5779], ["Zr", 0.4262, 0.7472, 0.7909], ["O", 0.9699, 0.2942, 0.5672], ["O", 0.5519, 0.2335, 0.7024], ["Zr", 0.9724, 0.0434, 0.7275], ["O", 0.6374, 0.1498, 0.8706], ["O", 0.7328, 0.0092, 0.9517], ["O", 0.8047, 0.4695, 0.96], ["Zr", 0.1287, 0.6355, 0.9087], ["O", 0.3197, 0.9489, 0.6934], ["Zr", 0.2314, 0.0459, 0.6381], ["O", 0.4969, 0.7245, 0.9427], ["Zr", 0.4634, 0.3212, 0.6445], ["Zr", 0.9744, 0.9373, 0.6121], ["Zr", 0.5416, 0.0179, 0.84], ["O", 0.1745, 0.8228, 0.5536], ["O", 0.8893, 0.0591, 0.8889], ["O", 0.1323, 0.8785, 0.6421], ["O", 0.5394, 0.7854, 0.5725], ["O", 0.0835, 0.6542, 0.6854], ["O", 0.0137, 0.7353, 0.9496], ["Zr", 0.6546, 0.3158, 0.8393], ["Zr", 0.7216, 0.1175, 0.6406], ["O", 0.5697, 0.8611, 0.7947], ["O", 0.9296, 0.4718, 0.7885], ["O", 0.917, 0.2392, 0.9606], ["O", 0.7681, 0.9588, 0.7493], ["O", 0.2725, 0.9721, 0.948], ["O", 0.4576, 0.8776, 0.8751], ["Zr", 0.9763, 0.5991, 0.7374], ["O", 0.5629, 0.6032, 0.4719], ["N", 0.3832, 0.4188, 0.475], ["O", 0.3895, 0.6371, 0.5381], ["O", 0.3346, 0.706, 0.7334], ["O", 0.6504, 0.1547, 0.4713], ["O", 0.7509, 0.7054, 0.6443], ["O", 0.3625, 0.9411, 0.6002], ["O", 0.6032, 0.2409, 0.9579], ["Zr", 0.7681, 0.1929, 0.9252], ["O", 0.1592, 0.6647, 0.4791], ["O", 0.0299, 0.0637, 0.4888], ["O", 0.0913, 0.8853, 0.7407], ["N", 0.0318, 0.41, 0.7057], ["O", 0.8085, 0.192, 0.7971], ["O", 0.9929, 0.5442, 0.879], ["O", 0.3458, 0.1754, 0.6631], ["Zr", 0.5301, 0.9854, 0.5754], ["O", 0.8868, 0.1048, 0.6093], ["Zr", 0.8495, 0.8742, 0.9101], ["Zr", 0.8503, 0.4239, 0.544], ["Zr", 0.5096, 0.7574, 0.5025], ["O", 0.7682, 0.3174, 0.6273], ["O", 0.8064, 0.5048, 0.71], ["Zr", 0.8031, 0.5094, 0.8966], ["Zr", 0.7803, 0.8305, 0.8057], ["O", 0.1007, 0.2853, 0.8482], ["O", 0.8779, 0.8756, 0.9862], ["O", 0.5688, 0.4846, 0.6557], ["O", 0.2329, 0.5264, 0.8646], ["O", 0.172, 0.7934, 0.8764], ["N", 0.0376, 0.2005, 0.7624], ["O", 0.8833, 0.9231, 0.6708], ["Zr", 0.3126, 0.7492, 0.5846], ["Zr", 0.1167, 0.5137, 0.6391], ["N", 0.9599, 0.5331, 0.5107], ["Zr", 0.2515, 0.2014, 0.8182], ["Zr", 0.4397, 0.0762, 0.7158], ["O", 0.9422, 0.4827, 0.6217], ["N", 0.5262, 0.9707, 0.5102], ["O", 0.2206, 0.3824, 0.7801]]}, "definitions": "The barrier for holes is the channel's valence edge less the insulator's, and that for electrons is the insulator's conduction edge less the channel's. By our own rule, the glass's valence edge passes over one filled level for every 20 anions, which in oxides usually puts it 0.2 to 0.7 eV under the highest, and with nitrogen can put it further. Its conduction edge passes over up to as many empty levels that are spread over fewer than ten atoms.", "run_times": ["r²SCAN and HSE06 on the channel's crystal in our DFT code (8 atoms): 26 s on 16 vCPUs (Intel Xeon).", "melt, quench and vibrations of the glass with PET-MAD, 6 runs (101 atoms): 2,112 to 2,162 s each on 4 vCPUs (AMD EPYC).", "r²SCAN relaxation of the glass in our DFT code, 6 runs (101 atoms): 88 to 740 s each on 16 vCPUs (AMD EPYC).", "levels of the glass in our DFT code, once with HSE06 and twice with dielectric-dependent PBE0, 6 runs (101 atoms): 194 to 850 s each on 16 vCPUs (AMD EPYC, Intel Xeon).", "melt and quench of the insulator on the channel with PET-MAD, 10 runs (218 atoms): 672 to 1,365 s each on 16 vCPUs (AMD EPYC, Intel Xeon).", "r²SCAN relaxation of the stack in our DFT code, 10 runs (218 atoms): 125 to 388 s each on 16 vCPUs (AMD EPYC, Intel Xeon)."]}